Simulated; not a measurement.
{"formula": "Ba4P2Se", "space_group": "I4_1/amd", "property": "dielectric response", "method": {"name": "r²SCAN perturbation theory for the field, and r²SCAN+rVV10 finite displacements for the vibrations, at 0 K", "program": "dft", "known_error": "In our tests against measurements, in r²SCAN, electronic permittivities of main-group and closed-shell compounds were typically 4% too high (65 crystals)."}, "notes": ["In our tests on crystals that have gaps under 1.5 eV and no Pb or Bi, the electronic permittivity was up to 40% off.", "The indices and the reflectance, at normal incidence, hold well below the gap and above the vibrations, and the polarisability is by Clausius and Mossotti's relation. A single permittivity is a mean over directions, and the single index and the reflectance follow from the mean electronic permittivity. The principal indices are listed lowest first, and the birefringence is their spread.", "Tensors have x along a and y in the plane of a and b, and a Born tensor is that of the atom at its site's listed position, with a row for each direction of the field.", "The listed frequencies are harmonic, at Γ and transverse, with each degenerate set given once, and a negative one is imaginary. Stability away from Γ wasn't calculated."], "caution": "Some of these results are doubtful; see the notes after them.", "values": {"static_permittivity": null, "electronic_permittivity": 6.25, "ionic_permittivity": null, "refractive_index": 2.5, "principal_refractive_indices": [2.459, 2.459, 2.582], "birefringence": 0.123, "reflectance_below_the_gap": 0.184, "electronic_polarisability_Å3_per_formula_unit": 41.1, "static_permittivity_tensor": null, "electronic_permittivity_tensor": [[6.05, 0, 0], [0, 6.05, 0], [0, 0, 6.67]], "born_charges_e": [{"site": "Ba", "mean": 2.29, "tensor": [[2.08, 0, 0], [0, 2.29, -0.14], [0, -0.21, 2.49]]}, {"site": "P", "mean": -3.27, "tensor": [[-2.6, 0, 0], [0, -3.69, 0.58], [0, 0.58, -3.53]]}, {"site": "Se", "mean": -2.61, "tensor": [[-2.47, 0, 0], [0, -2.47, 0], [0, 0, -2.89]]}], "infrared_active_frequencies_cm-1": [13, 45, 63, 93, 119, 160, 186, 197, 235, 242], "permittivity_that_each_adds": null, "other_optical_frequencies_cm-1": [-50, 41, 65, 73, 76, 78, 82, 85, 90, 96, 111, 114, 117, 121, 122, 129, 165, 207, 253], "highest_polar_longitudinal_frequency_cm-1": 277}, "structure": {"origin_choice": 2, "cell": {"a": 10.159, "c": 10.471}, "sites": [["Ba", "16h", 0, 0.0616, 0.7106], ["P", "8c", 0, 0, 0], ["Se", "4b", 0, 0.25, 0.375]], "relaxed_in": "r²SCAN+rVV10", "starting_structure": "a calculated one from the Alexandria database"}, "ground_state": {"method": "r²SCAN+rVV10", "program": "dft", "energy_above_hull_meV_per_atom": 86, "magnetic_order": "none"}, "notes_on_the_results": {"notes": ["The least direct gap is only 1.02 eV in r²SCAN+rVV10, whose gaps are usually too narrow, so the electronic permittivity and the figures that grow with it may be too large. In our tests r²SCAN's ε∞ was 7% above measurement in GaAs, but 29% in Cu₂O, whose band edge has d states.", "The static permittivity is too unsure to count as a result. A vibration at Γ is imaginary, at 50i cm⁻¹, so in r²SCAN+rVV10 the crystal would distort, unless zero-point motion or heat holds it. The ions' response holds only at a minimum. Moving the atoms along the vibration at 50i cm⁻¹ would lower the space group to I-42d. As calculated, the static permittivity would be 11.8 in the plane of a and b and 179 along c, with a mean of 67.6.", "The lowest optical vibration's kinetic energy is 64% Ba and 36% P, and the highest one's 98% P.", "The structure's symmetry forbids piezoelectricity.", "The remaining notes are on the crystal's structure and ground state.", "At its size, the gap in r²SCAN+rVV10 is typically 20 to 40% too narrow, by our tests, and can be under half the real one."]}, "run_times": {"this_property": ["r²SCAN+rVV10 finite-difference Γ-point phonons with their ground state (14 atoms, 45 k-points): 1.8 min on 16 vCPUs (Intel Xeon).", "r²SCAN DFPT permittivity and Born charges with their ground state (14 atoms, 45 k-points, further k-points of its own for the field's response): 52 s on 16 vCPUs (Intel Xeon).", "Together these used 43 vCPU-minutes."]}}